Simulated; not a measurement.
{"formula": "Cd2ZrF8·6H2O", "space_group": "C2/c", "property": "orbital make-up of the electronic states", "method": {"name": "r²SCAN+rVV10, with Löwdin's projections of the states", "program": "our DFT code", "known_error": "In our tests on 61 crystals, our DFT code and VASP agreed within 0.05 eV on a centre and 1 point on a share nine times in ten, but another choice of orbitals often changes a share by 10 to 60% of itself, and typically moves a centre by 0.1 eV, or by 0.3 for an early metal's d and 0.7 for a metal's p."}, "notes": ["Our DFT code projects the states on free atoms' orbitals, made orthogonal by Löwdin's method, and our own script averages over energy, so counts and shares are approximate.", "A shell's centre is the mean energy of the middle 80% of its filled states, over all its element's atoms, and its marks are the means around their 10% and 90% points. Its count includes its share of the bonds, so a formally empty shell has one too.", "What a shell has below the lowest energy that is counted, as in the 2s bands of N, O and F, is left out, so its count can be short.", "In our tests against measurement (in arXiv:1505.05245 and arXiv:2007.11150), r²SCAN put the d states of Zn and Cd 1.6 to 3.2 eV too high.", "Energies are from the valence-band top, and states are counted down to −12 eV, or −17 for Cd 4d. A shell may have gaps between its marks, so its centre is a mean and needn't be a level. Weight in a distant band can pull a mark far out, and the centre too.", "The shares of the highest filled and the lowest empty state are means over any states that are degenerate with them. Those within 0.3 eV can differ, since a flatter band nearby can outweigh that state.", "The remaining notes are on the crystal's structure and ground state.", "The gap in r²SCAN+rVV10 is typically 20 to 30% too narrow, by our tests."], "caution": "Some of these results are doubtful; see the notes after them.", "structure": {"cell": {"a": 11.388, "b": 8.15, "c": 12.602, "beta": 111.48}, "sites": [["Cd", "8f", 0.1767, 0.1189, 0.213], ["Zr", "4e", 0, 0.7644, 0.25], ["O", "8f", 0.0316, 0.3094, 0.1004], ["O", "8f", 0.1886, 0.2278, 0.3759], ["O", "8f", 0.2019, 0.0232, 0.0545], ["H", "8f", 0.0468, 0.3178, 0.0285], ["H", "8f", 0.0556, 0.4157, 0.1398], ["H", "8f", 0.1098, 0.2459, 0.3894], ["H", "8f", 0.1325, 0.0307, 0.98], ["H", "8f", 0.2253, 0.4169, 0.9507], ["H", "8f", 0.2366, 0.33, 0.4015], ["F", "8f", 0.0092, 0.0311, 0.8567], ["F", "8f", 0.0905, 0.3191, 0.9182], ["F", "8f", 0.1096, 0.4318, 0.7275], ["F", "8f", 0.1876, 0.1479, 0.7868]], "relaxed_in": "r²SCAN+rVV10", "starting_structure": "a calculated one from the Materials Project"}, "values": {"filled_shells": {"Cd 4d": {"electrons_per_atom": 10.0, "centre_eV": -5.13, "lower_mark_eV": -6.0, "upper_mark_eV": -2.7}, "Zr 4d": {"electrons_per_atom": 1.5, "centre_eV": -3.51, "lower_mark_eV": -4.9, "upper_mark_eV": -2.5}, "O 2p": {"electrons_per_atom": 5.1, "centre_eV": -3.25, "lower_mark_eV": -6.8, "upper_mark_eV": -0.4}, "H 1s": {"electrons_per_atom": 0.3, "centre_eV": -6.29, "lower_mark_eV": -7.0, "upper_mark_eV": -3.6}, "F 2p": {"electrons_per_atom": 5.6, "centre_eV": -2.35, "lower_mark_eV": -4.3, "upper_mark_eV": -1.2}}, "shares_within_0.3_eV_of_the_valence_band_top_percent": {"O 2p": 83, "Cd 4d": 9, "F 2p": 6, "the rest": 2}, "shares_within_0.3_eV_of_the_conduction_band_bottom_percent": {"H 1s": 19, "O 2p": 3, "F 2p": 3, "the rest": 75}, "shares_of_the_highest_filled_state_percent": {"O 2p": 88, "Cd 4d": 7, "F 2p": 4, "the rest": 1}, "shares_of_the_lowest_empty_state_percent": {"H 1s": 20, "O 2p": 2, "F 2p": 2, "the rest": 76}}, "ground_state": {"method": "r²SCAN+rVV10", "program": "our DFT code", "energy_above_hull_meV_per_atom": 0, "magnetic_order": "none"}, "notes_on_the_results": {"notes": ["The rest of the states lies in shells that aren't named, such as most elements' outer s, or in no orbital, as between the atoms. At the conduction-band bottom it is so large that the named shells are a poor description. Most metals' empty p shells aren't projected on, so their neighbours' counts and shares take in part of that weight."]}, "run_times": {"this_property": ["Our DFT code, r²SCAN+rVV10 single point with density of states (58 atoms, 4×4×4 k-mesh, 9×9×9 k-mesh for the density of states): 2.8 min on 16 vCPUs (AMD EPYC)."]}}